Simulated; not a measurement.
{"formula": "FeNiAs", "space_group": "Pm", "property": "plasma frequency and Fermi velocity", "method": {"name": "r²SCAN", "program": "The DFT code and BoltzTraP2 26.3.1", "known_error": "In our tests on 28 metals, its plasma frequencies missed the measured ones by 13% in the median and were mostly too high, most of all in the magnets Fe and FeSn, at 1.7 and 2.6 times the measured."}, "notes": ["BoltzTraP2 interpolated the bands from 2100 irreducible k-points. The sums over the Fermi surface are at 300 K, without spin–orbit coupling. The plasma frequency is Drude's, unscreened. All electrons are taken to have one mean free path λ, which isn't calculated. Correlations that make electrons heavier are left out.", "These are the figures of the magnetic order that is given, and can change much with that order.", "The remaining notes are on the crystal's structure and ground state.", "r²SCAN puts the magnetic metals Cr, Fe and Co too low in energy beside many of their compounds, so one that has been made can seem unstable, most of all where that element is among its competing phases.", "r²SCAN can give a metal moments that are too large, or that the real one lacks, and can choose the wrong order."], "caution": "Some of these results are doubtful; see the notes after them.", "values": {"plasma_frequency_eV": 1.01, "rms_fermi_velocity_1e5_m_per_s": 1.4, "resistivity_times_mean_free_path_1e-16_ohm_m2": 75.4, "lowest_plasma_frequency_eV": 0.88, "highest_plasma_frequency_eV": 1.12, "resistivity_times_mean_free_path_along_best_axis_1e-16_ohm_m2": 64.5, "resistivity_times_mean_free_path_along_worst_axis_1e-16_ohm_m2": 89.1}, "structure": {"cell": {"a": 5.997, "b": 3.664, "c": 6.039, "beta": 119.3}, "sites": [["Fe", "1a", 0, 0, 0], ["Fe", "1a", 0.1787, 0, 0.6253], ["Fe", "1a", 0.5802, 0, 0.4175], ["Ni", "1b", 0.3412, 0.5, 0.0174], ["Ni", "1b", 0.582, 0.5, 0.7603], ["Ni", "1b", 0.8405, 0.5, 0.2661], ["As", "1a", 0.5953, 0, 0.0165], ["As", "1b", 0.254, 0.5, 0.3466], ["As", "1b", 0.9207, 0.5, 0.6803]], "relaxed_in": "r²SCAN", "starting_structure": "a calculated one from the Open Quantum Materials Database"}, "ground_state": {"method": "r²SCAN", "program": "dft", "energy_above_hull_meV_per_atom": 73, "magnetic_order": "antiferromagnetic"}, "notes_on_the_results": {"notes": ["The plasma frequency is 1.12 eV along b, 1.00 at 16° from c and 0.88 at 16° from the normal to the bc plane, with a root mean square of 1.01. On their own k-mesh, these sums have 0.26 states per eV and atom at the Fermi level.", "The resistivity times λ is 64.5 × 10⁻¹⁶ Ω m² along b, 76.7 at 19° from c and 89.1 at 19° from the normal to the bc plane, with a harmonic mean of 75.4.", "In this method it has few carriers, whose number rests on a slight overlap of the bands, so these figures are only rough.", "The remaining notes are on the crystal's structure and ground state.", "The crystal's relaxation began in space group P-62m with 9 atoms in the primitive cell, and didn't keep that symmetry.", "A non-collinear magnetic order, of which none was calculated, is likely to be lower."]}, "run_times": {"this_property": ["r²SCAN single point with band energies, 13 runs (18 atoms, 700 k-points, spin-polarised): from 12 min (bands at 112 k-points) to 18 min (bands at 350 k-points) on 16 vCPUs (AMD EPYC), summing to 3.1 h.", "BoltzTraP2, band interpolation and Boltzmann transport, 4 runs (18 atoms, 16 bands): from 6 s (112 irreducible k-points) to 27 s (2,100 irreducible k-points) on 4 vCPUs, summing to 45 s.", "Together these used 50 vCPU-hours."]}}